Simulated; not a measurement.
{"formula": "RbAlSiO4", "space_group": "Pna2_1", "property": "self-trapping of a carrier as a small polaron", "of": {"carrier": "electron"}, "method": {"name": "r²SCAN supercell at one k-point, searched from several distortions in PBEsol, with the carrier's self-interaction avoided by taking its energy from an orbital of the distorted, neutral cell and its forces from a run with a twentieth of it", "program": "VASP 6.6.1, with our DFT code for the permittivities", "known_error": "In 34 cases in oxides and halides, of which only three were free holes, it agreed with measurement on whether a carrier traps itself."}, "notes": ["A starting distortion around a single atom was calculated for Rb, and for no other element.", "Only a few of the crystal's bonds and sites were distorted, so a trap elsewhere isn't ruled out.", "The remaining notes are on the crystal's structure and ground state.", "The gap in r²SCAN is typically 20 to 30% too narrow, by our tests."], "values": {"trapping_energy_eV": 0.0}, "structure": {"cell": {"a": 8.756, "b": 9.209, "c": 5.324}, "sites": [["Rb", "4a", 0.0011, 0.2065, 0], ["Al", "4a", 0.1875, 0.5832, 0.0196], ["Si", "4a", 0.1934, 0.416, 0.52], ["O", "4a", 0.0097, 0.415, 0.5184], ["O", "4a", 0.2423, 0.9595, 0.743], ["O", "4a", 0.2429, 0.0337, 0.2237], ["O", "4a", 0.2476, 0.7564, 0.1024]], "relaxed_in": "r²SCAN", "starting_structure": "a calculated one from the Materials Project"}, "ground_state": {"method": "r²SCAN", "program": "our DFT code", "energy_above_hull_meV_per_atom": 0, "magnetic_order": "none"}, "notes_on_the_results": {"notes": ["The supercell has 56 atoms, and its images lie 10.2 Å apart. In that cell, at one mean-value k-point, away from Γ, VASP relaxed one starting distortion with PBEsol, in which it never bound the electron, and then that one with r²SCAN. In r²SCAN, at that k-point, the undistorted cell's lowest empty orbital is 53% on Rb and 39% on O, counting only what lies within spheres about the atoms, which would miss much of it if it is s-like.", "No self-trapped electron was found. From the likeliest starting structure it spread too far to count as localised in both functionals, even when the forces that it exerts on the atoms were artificially increased. So the trapping energy is given as 0. A large polaron, wider than the cell, isn't ruled out."]}, "run_times": {"this_property": ["Our DFT code, r²SCAN single point (28 atoms, 24 k-points): 16 s on 4 vCPUs (AMD EPYC).", "Our DFT code, r²SCAN DFPT Γ-point phonons, permittivity and Born charges with their ground state (28 atoms, 24 k-points, further k-points of its own for the field's response): 70 s on 16 vCPUs (AMD EPYC).", "pydefect, finite-size charge corrections: 2 s on 4 vCPUs (Intel Xeon)."]}}